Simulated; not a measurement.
{"formula": "PrMgNi4H4", "space_group": "Pmn2_1", "property": "orbital make-up of the electronic states", "method": {"name": "r²SCAN, with Löwdin's projections of the states", "program": "our DFT code", "known_error": "In our tests on 61 crystals, our DFT code and VASP agreed within 0.05 eV on a centre and 1 point on a share nine times in ten, but another choice of orbitals often changes a share by 10 to 60% of itself, and typically moves a centre by 0.1 eV, or by 0.3 for an early metal's d and 0.7 for a metal's p."}, "notes": ["Our DFT code projects the states on free atoms' orbitals, made orthogonal by Löwdin's method, and our own script averages over energy, so counts and shares are approximate.", "A shell's centre is the mean energy of the middle 80% of its filled states, over all its element's atoms, and its marks are the means around their 10% and 90% points. Its count includes its share of the bonds, so a formally empty shell has one too.", "Energies are from the Fermi level, and states are counted down to −12 eV, or −17 for Pr 5d. A shell may have gaps between its marks, so its centre is a mean and needn't be a level. Weight in a distant band can pull a mark far out, and the centre too.", "Densities of states are of both spins, and are converged to about 5%, except beside narrow peaks and in dips. Those at the Fermi level are averaged over about 0.1 eV, so beside a steep edge they take in its tail.", "The rest of the states lies in shells that aren't named, such as most elements' outer s, or in no orbital, as between the atoms. Most metals' empty p shells aren't projected on, so their neighbours' counts and shares take in part of that weight.", "The d shell of Pr is wide enough to take in part of the neighbours' states, so its weight in the filled states and at the Fermi level can be too high.", "The remaining notes are on the crystal's structure and ground state.", "Pr is calculated as trivalent, with its 4f electrons held in the core, so their moment and levels are left out. Its PAW file is pslibrary's, regenerated with an added f projector that was set by agreement with VASP."], "caution": "The crystal's structure or ground state is in some doubt; see the notes after the results.", "values": {"filled_shells": {"Pr 5d": {"electrons_per_atom": 2.6, "centre_eV": -3.5, "lower_mark_eV": -7.2, "upper_mark_eV": -0.9}, "Ni 3d": {"electrons_per_atom": 8.9, "centre_eV": -2.02, "lower_mark_eV": -3.6, "upper_mark_eV": -0.9}, "H 1s": {"electrons_per_atom": 1.3, "centre_eV": -6.52, "lower_mark_eV": -8.6, "upper_mark_eV": -2.3}}, "states_at_the_fermi_level_per_eV_per_atom": 0.2, "mean_states_per_eV_per_atom_in_ranges_from_the_fermi_level": {"−1.5 to 0 eV": 0.89, "−0.3 to 0 eV": 0.28, "0 to 0.3 eV": 0.28, "0 to 1.5 eV": 0.28}, "shares_at_the_fermi_level_percent": {"Ni 3d": 64, "Pr 5d": 10, "H 1s": 7, "the rest": 18}, "states_at_the_fermi_level_per_eV_per_atom_of_its_element": {"Pr 5d": 0.2, "Ni 3d": 0.32, "H 1s": 0.036}}, "structure": {"cell": {"a": 5.068, "b": 5.453, "c": 7.35}, "sites": [["Pr", "2a", 0, 0.2056, 0], ["Mg", "2a", 0, 0.6872, 0.2224], ["Ni", "2a", 0, 0.0535, 0.6195], ["Ni", "2a", 0, 0.5061, 0.6025], ["Ni", "4b", 0.242, 0.2727, 0.3797], ["H", "2a", 0, 0.5702, 0.8199], ["H", "2a", 0, 0.779, 0.5104], ["H", "4b", 0.2533, 0.0143, 0.2552]], "relaxed_in": "r²SCAN", "starting_structure": "a calculated one from the Open Quantum Materials Database"}, "ground_state": {"method": "r²SCAN", "program": "our DFT code", "energy_above_hull_meV_per_atom": 84, "magnetic_order_without_4f_moments": "antiferromagnetic"}, "notes_on_the_results": {"notes": ["Within 1.5 eV of the Fermi level the density of states, per eV and atom and averaged over about 0.1 eV, is highest (1.79) at −1.35 eV. Within 1.5 eV of the Fermi level it is lowest (0.20) at the Fermi level.", "The remaining notes are on the crystal's structure and ground state.", "DFT often gives a metal weak moments, outside its 4f shells, that the real one lacks, so this one's may not be real."]}, "run_times": {"this_property": ["Our DFT code, r²SCAN single point with density of states (40 atoms, 140 k-points, 702-point k-mesh for the density of states, spin-polarised): 8.1 min on 16 vCPUs (AMD EPYC)."]}}